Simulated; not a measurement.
{"material": "amorphous Sb₂₄S₅₀Te₂₆", "nominal_atomic_percent": {"S": 50.0, "Sb": 24.0, "Te": 26.0}, "how_its_cells_were_made": "A learned potential (a NEP) cooled 6 melts of about 100 atoms (starting temperature 1200 K) at 0.7 K/ps, under 0.3 GPa, and another, PET-MAD, annealed them. VASP, in r²SCAN+rVV10 without spin, then relaxed each glass's atoms and volume at 0 K. The melts were cooled under a load, which was chosen to bring six trial glasses near their measured densities. So fast a quench leaves more disorder than a real glass has, and the composition may really crystallise or unmix.", "cells": 6, "density": {"method": "The volume that VASP's r²SCAN+rVV10 gave after the learned potential's quench.", "known_error": "It was about 4% under the measured density in 32 chalcogenide glasses and films.", "g_per_cm3": 4.45}, "thermal_conductivity": {"method": "Calculated by the harmonic theory of Allen and Feldman, in r²SCAN+rVV10 without spin, by our plane-wave PAW DFT code. That relaxed each cell's atoms again at its volume, to 0.003 eV/Å, and found its force constants by perturbation theory, at 300 eV and Γ. They were interpolated to 4×4×4 wavevectors, with the long-ranged forces of the Born charges. Those forces are left out in cells 2, 3 and 4, where the filled and empty levels at that k-point, which may be a defect's, lie within 0.5 eV, and the levels there are smeared by 0.05 eV. A mode's diffusivity sums its couplings to the others by the heat flux, and we gave that sum's delta function a Gaussian's standard deviation of 0.4 to 0.42 meV, which is four spacings of the lower half of the modes. The modes have Bose–Einstein statistics, and the structure is frozen at every temperature. Anharmonicity, the long free paths of sound waves, any electrons' heat and a film's interfaces are left out.", "known_error": "It usually reads low, and it failed its check on changes. For about 35 chalcogenide glasses and films at room temperature, it gave a median of about 0.75 of the measured value, and 0.6 to 1.15 for eight in ten. Most bulk selenides read about 0.7, as did Ge₂Sb₂Te₅, the best-measured film, while one laboratory's films and two Te-rich glasses mostly read high. It followed the changes among bulk Ge–Ga–Se glasses, but among like tellurides it did worse than assuming none. Other temperatures are unchecked, and many such glasses soften or crystallise below 600 K.", "numerical_tests": "In tests on about ten chalcogenide cells, another k-point moved the value at 300 K by up to 4%, and the recommended 500 eV by about 1% at most. Leaving out the Born charges' forces lowered it by 2 to 6%. VASP's force constants, with our own sum, gave 7% more in one cell. Twice the atoms moved GeSe₂'s by −1 ± 3%.", "cautions": ["Some of these results are doubtful; see the notes after them."], "at_300_k_w_per_m_k": 0.172, "its_standard_error_over_the_cells": 0.002, "by_cell_at_300_k_w_per_m_k": {"1": 0.17, "2": 0.175, "3": 0.164, "4": 0.175, "5": 0.177, "6": 0.171}, "thermal_diffusivity_at_300_k_mm2_per_s": 0.129, "by_temperature_w_per_m_k": {"100 K": 0.148, "150 K": 0.161, "200 K": 0.167, "250 K": 0.17, "300 K": 0.172, "400 K": 0.174, "500 K": 0.175, "600 K": 0.175}, "notes_on_the_results": {"cautions": ["In cell 1, some interpolated modes away from Γ are imaginary, and are left out."]}}, "minimum_thermal_conductivity": {"method": "Cahill and Pohl's formula, for comparison, with the speeds of sound from Voigt's averages of VASP's r²SCAN+rVV10 elastic constants. For those a learned potential proposed how the ions follow a strain.", "known_error": "It reads high. For about 35 chalcogenides, the value at 300 K was a median 1.3 times the measured one, and 1.1 to 2.1 for eight in ten. Such cells' Young's moduli average about 14% under the measured ones, so the speeds are probably a little low.", "longitudinal_and_transverse_speeds_km_per_s": [2.49, 1.35], "at_300_k_w_per_m_k": 0.3, "at_high_temperature_w_per_m_k": 0.3}, "thermodynamics": {"method": "Our harmonic sums over the same r²SCAN+rVV10 modes of our DFT code, at constant volume.", "known_error": "They weren't checked against measurements. They leave out anharmonicity, expansion, the glass transition and the configurational entropy.", "heat_capacity_j_per_g_k": {"100 K": 0.214, "150 K": 0.256, "200 K": 0.278, "250 K": 0.291, "300 K": 0.298, "400 K": 0.307, "500 K": 0.31, "600 K": 0.313}, "vibrational_entropy_at_300_k_j_per_k_and_mole_of_atoms": 40.3, "zero_point_energy_mev_per_atom": 28.7}, "vibrations": {"method": "Our sums over the same harmonic r²SCAN+rVV10 modes and Allen–Feldman diffusivities of our DFT code, with the cells pooled. A participation ratio is 1 where all atoms share a mode's energy equally.", "known_error": "They weren't checked against measurements. In four cells of various glasses, VASP's wavenumbers agreed within about 5 cm⁻¹ (root mean square). So small a cell describes the lowest band poorly, and overstates a localised mode's participation ratio.", "columns": ["per cent of the modes", "their mean diffusivity in mm²/s", "per cent of the conductivity at 300 K", "their mean participation ratio at Γ", "per cent of the infrared intensity at Γ, by the Born charges of cells 1, 5 and 6"], "by_wavenumber_per_cm": {"0 to 50": [16.3, 0.314, 42.0, 0.37, 3.1], "50 to 100": [24.4, 0.154, 30.6, 0.36, 10.1], "100 to 150": [18.0, 0.089, 12.7, 0.28, 12.4], "150 to 200": [10.3, 0.051, 4.1, 0.14, 16.0], "200 to 250": [5.3, 0.04, 1.6, 0.07, 16.6], "250 to 300": [12.1, 0.062, 5.3, 0.14, 28.9], "300 to 350": [11.6, 0.044, 3.5, 0.12, 10.8], "350 to 400": [1.2, 0.007, 0.1, 0.03, 1.7], "400 to 450": [0.1, 0.0, 0.0, 0.02, 0.1], "450 to 500": [0.6, 0.0, 0.0, 0.02, 0.4], "500 to 550": [0.1, 0.0, 0.0, 0.02, 0.0]}}, "run_times": ["r²SCAN+rVV10 relaxation, perturbation theory with a field and Allen–Feldman sums in our DFT code, 3 runs (100 atoms): 768 to 1,025 s each on 16 vCPUs (AMD EPYC).", "r²SCAN+rVV10 relaxation, perturbation theory and Allen–Feldman sums in our DFT code, 3 runs (100 atoms): 732 to 863 s each on 16 vCPUs (AMD EPYC)."]}